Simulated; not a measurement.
{"formula": "Y3ScPt12", "space_group": "P4/mmm", "property": "optical response and colour of a metal", "method": {"name": "r²SCAN", "program": "dft", "known_error": "In our tests on 21 metals, its reflectance near 633 nm missed the measured one by 4 percentage points in the median, but by 19 to 28 in copper, TiN and AuAl₂, and in an earlier test by 38 in VN."}, "notes": ["The spectrum is that of independent particles, without local fields or spin–orbit coupling. The free electrons' damping isn't calculated, but taken as 0.1 eV. The transitions between bands are smeared by 0.1 eV, and their lifetimes, which would smooth peaks and dips, are left out.", "A reflectance is a flat surface's at normal incidence, and the colour is that of its mirror reflection in daylight. They and ε are means over polarisations. The film is free-standing and has that mean ε, and the sunlight is AM1.5G. The sphere is far smaller than the wavelength, and a value for a range is a mean over photon energy.", "The lowest plasmon is taken as the first energy at which ε₁ rises through zero with an ε₂ under 2, or under 5 if that zero is sharp. The strongest peak of energy loss can lie far higher. Over 8 eV ε₁ often grazes zero, so the plasmon can be many eV wide, and another zero could have counted. Its energy hasn't been tested against measurement."], "structure": {"cell": {"a": 4.067, "c": 16.278}, "sites": [["Y", "1a", 0, 0, 0], ["Y", "2g", 0, 0, 0.2534], ["Sc", "1b", 0, 0, 0.5], ["Pt", "1c", 0.5, 0.5, 0], ["Pt", "1d", 0.5, 0.5, 0.5], ["Pt", "2h", 0.5, 0.5, 0.2542], ["Pt", "4i", 0, 0.5, 0.1271], ["Pt", "4i", 0, 0.5, 0.3817]], "relaxed_in": "r²SCAN", "starting_structure": "a calculated one from the Alexandria database"}, "values": {"unscreened_plasma_energy_of_free_electrons_eV": 4.4, "least_unscreened_plasma_energy_over_polarisations_eV": 3.98, "polarisation_of_plasmon_and_onset": "across c", "lowest_plasmon_eV": 12.74, "interband_onset_eV": null, "reflectance_percent": {"450 nm": 66, "550 nm": 60, "633 nm": 51, "650 nm": 50}, "permittivity_at_633_nm": {"ε1": 22, "ε2": 22}, "interband_ε2": {"0.5 eV": 18, "0.75 eV": 17, "1 eV": 14, "1.25 eV": 23, "1.5 eV": 18, "2 eV": 24, "3 eV": 18, "5 eV": 11}, "colour_CIELAB": {"L*": 81, "a*": -4, "b*": -6, "C*": 7}, "sunlight_absorbed_by_an_opaque_piece_percent": 44, "daylight_through_a_10_nm_film_percent": 11, "width_of_hyperbolic_range_eV": 0.0, "absorption_of_a_small_sphere_in_water_um2_per_um3": {"400 to 700 nm": 8.0, "700 to 1350 nm": 5.2}, "mean_interband_ε2_from_800_to_2500_nm": 18}, "ground_state": {"method": "r²SCAN", "program": "dft", "energy_above_hull_meV_per_atom": 4, "magnetic_order": "none"}, "notes_on_the_results": {"notes": ["The free electrons' plasma energy is 4.40 eV (4.6 across c and 4.0 along c). The plasmon is given for light polarised across c, where the crystal conducts best. That polarisation's ε₁ first rises through zero at 0.97 eV, but with an ε₂ of 16 that is too damped to count as a plasmon. The lowest zero that is sharp, or has little loss, is the plasmon at 12.74 eV.", "Up to 8 eV, the mean ε₂ of the transitions between bands has local peaks of 25 at 1.3 eV, 40 at 2.4 eV and 14 at 4.6 eV. For light polarised across c, the ε₂ of the transitions between bands is already over 1 at 0.3 eV, the lowest energy that is looked at, so no onset is given. A clear window, in which it stays under 1 just above the plasmon, is looked for only where the plasmon lies under 5 eV.", "Between 0.5 and 5 eV, a small sphere of it in water absorbs with its most prominent peak at 4.08 eV, where its cross-section for each volume is 44 μm² per μm³ and ε is −1.3 + 9.2i. The sphere's plasmon needs ε₁ near −3.5 and a small ε₂.", "From 2.48 eV to 2.53 eV, ε₁ is negative for one polarisation and positive for another. But to count as hyperbolic it has to be larger in size than ε₂ in both, and no such range is 0.05 eV wide. Within that stretch it comes nearest at 2.51 eV, where ε is −1.8 + 38i across c and 1.4 + 38i along c."]}, "run_times": {"this_property": ["r²SCAN single point with independent-particle optics (16 atoms, 256 k-points, 128-point k-mesh for the optics, 292 bands, k·p interpolation between the k-points): 7.2 min on 4 vCPUs (Intel Xeon)."]}}